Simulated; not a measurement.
{"formula": "HfZr2TaN4", "space_group": "P2/m", "property": "optical response and colour of a metal", "method": {"name": "r²SCAN", "program": "dft", "known_error": "In our tests on 21 metals, its reflectance near 633 nm missed the measured one by 4 percentage points in the median, but by 19 to 28 in copper, TiN and AuAl₂, and in an earlier test by 38 in VN."}, "notes": ["The spectrum is that of independent particles, without local fields or spin–orbit coupling. The free electrons' damping isn't calculated, but taken as 0.1 eV. The transitions between bands are smeared by 0.1 eV, and their lifetimes, which would smooth peaks and dips, are left out.", "A reflectance is a flat surface's at normal incidence, and the colour is that of its mirror reflection in daylight. They and ε are means over polarisations. The film is free-standing and has that mean ε, and the sunlight is AM1.5G. The sphere is far smaller than the wavelength, and a value for a range is a mean over photon energy.", "The lowest plasmon is taken as the first energy at which ε₁ rises through zero with an ε₂ under 2, or under 5 if that zero is sharp. The strongest peak of energy loss can lie far higher."], "structure": {"cell": {"a": 5.531, "b": 3.194, "c": 5.541, "beta": 109.42}, "sites": [["Hf", "1a", 0, 0, 0], ["Zr", "1f", 0, 0.5, 0.5], ["Zr", "1g", 0.5, 0, 0.5], ["Ta", "1e", 0.5, 0.5, 0], ["N", "2m", 0.2557, 0, 0.7626], ["N", "2n", 0.2473, 0.5, 0.2385]], "relaxed_in": "r²SCAN", "starting_structure": "a calculated one from the Alexandria database"}, "values": {"unscreened_plasma_energy_of_free_electrons_eV": 8.39, "least_unscreened_plasma_energy_over_polarisations_eV": 7.74, "polarisation_of_plasmon_and_onset": "in the direction in which the crystal conducts best", "lowest_plasmon_eV": 3.67, "interband_onset_eV": null, "width_of_clear_window_above_plasmon_eV": 0.0, "reflectance_percent": {"450 nm": 82, "550 nm": 90, "633 nm": 93, "650 nm": 93}, "permittivity_at_633_nm": {"ε1": -19, "ε2": 3.3}, "interband_ε2": {"0.5 eV": 94, "0.75 eV": 30, "1 eV": 12, "1.25 eV": 6.0, "1.5 eV": 3.8, "2 eV": 2.3, "3 eV": 1.5, "5 eV": 3.1}, "plasmonic_quality_−ε1/ε2_at_633_nm": 5.6, "colour_CIELAB": {"L*": 96, "a*": -1, "b*": 6, "C*": 6}, "sunlight_absorbed_by_an_opaque_piece_percent": 10, "daylight_through_a_10_nm_film_percent": 50, "width_of_hyperbolic_range_eV": 0.0, "absorption_of_a_small_sphere_in_water_um2_per_um3": {"400 to 700 nm": 44, "700 to 1350 nm": 0.71}, "mean_interband_ε2_from_800_to_2500_nm": 22}, "ground_state": {"method": "r²SCAN", "program": "dft", "energy_above_hull_meV_per_atom": 115, "magnetic_order": "none"}, "notes_on_the_results": {"notes": ["The free electrons' plasma energy is 8.39 eV (8.8 along c, 8.6 along b and 7.7 perpendicular to the bc plane). The plasmon is given for light polarised in the direction in which the crystal conducts best. With the transitions between bands, the lowest plasmon lies at 3.67 eV, where that polarisation's ε₁ rises through zero and ε₂, with the free electrons' part, is 1.4.", "For light polarised in the direction in which the crystal conducts best, the ε₂ of the transitions between bands is already over 1 at 0.3 eV, the lowest energy that is looked at, so no onset is given. It is over 1 at the plasmon, so no clear window, in which it would stay under 1, opens there.", "At 633 nm, depending on the polarisation, the reflectance runs from 91 to 94%, a contrast of 2 points by the unrounded values.", "Between 0.5 and 5 eV, a small sphere of it in water absorbs with its most prominent peak at 3.08 eV, where its cross-section for each volume is 193 μm² per μm³ and ε is −3.3 + 1.5i for the polarisation that absorbs most. The sphere's plasmon needs ε₁ near −3.5 and a small ε₂.", "From 3.66 eV to 3.73 eV, ε₁ is negative for one polarisation and positive for another. But to count as hyperbolic it has to be larger in size than ε₂ in both, and no such range is 0.05 eV wide. Within that stretch it comes nearest at 3.70 eV, where ε is −0.17 + 1.5i at 8° from a and 0.20 + 1.4i nearly perpendicular to the ab plane."]}, "run_times": {"this_property": ["r²SCAN single point with independent-particle optics (8 atoms, 686 k-points, 94 bands, k·p interpolation between the k-points): 1.7 min on 4 vCPUs (Intel Xeon)."]}}